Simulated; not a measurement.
{"series": "on bare Si(100), with buckled dimers (p(2×2)): ZrL₄ dissociates at its bond to L", "what_changes": "the ligand L", "about": "These values are gathered from the members' own records, and the series may have further members that aren't given here. A pair of members is compared in the methods that have both. The methods disagree on it if two put it in opposite orders, each by more than any stated margin, and it's otherwise too close to tell if one is within that margin. Signs are counted likewise. A percentage is null where the mean size is within the margin. Agreement between methods doesn't show that they're right.", "quantities": [{"quantity": "the barrier from the lowest earlier minimum on the surface to the saddle, in eV", "methods_and_checks": ["Plane-wave PAW DFT on slabs in VASP 6.6.1, with no zero-point terms. A learned potential proposed the structures, r²SCAN+rVV10 converged them, and any other method is a single point on those. This sort of step missed our check against measurements. Against 2 measured activation energies of water's and methanol's sticking on Si(001), with zero-point terms added, r²SCAN+rVV10 was off by 0.45 eV on average (123% of their mean size), and too low in each. On the same structures the error was 0.27 eV (74%) in HSE06-D3(BJ), 0.33 eV (92%) in rev-vdW-DF2, 0.15 eV (40%) in RPBE. An apparent activation energy of sticking is only a rough measure of the saddle's energy from the gas. No precursor was checked. These checks, and any counts of repeated searches, are from calculations in our DFT code, another code. On our DFT code's structures for 81 cases, VASP's barriers and energies differed from that code's by a mean 0.016 eV in r²SCAN+rVV10 (1.4% of their mean size), by 0.009 eV or less in HSE06-D3(BJ) and RPBE (under 1%), and by 0.031 eV in rev-vdW-DF2 (3%). In the 38 quickest of 64 cases that were repeated whole, r²SCAN+rVV10's values differed by a median 0.013 eV (1%). But three of those searches ended with another path or site, and had values up to fourfold, or 1.5 eV, apart. RPBE has no dispersion term, so can put a state that dispersion binds, as it does a large adsorbed molecule, far too high. The methods' agreement is therefore also counted without it."], "members": [{"member": "Cl", "note": "Only a later part of the step has a saddle."}, {"member": "NEtMe", "note": "Its own record lists a doubt.", "r²SCAN+rVV10": 0.44, "HSE06-D3(BJ)": 0.37, "rev-vdW-DF2": 0.47, "RPBE": 0.48}, {"member": "NMe₂", "note": "Its own record lists a doubt. Its saddle is very loose, or another motion's.", "r²SCAN+rVV10": 0.42, "HSE06-D3(BJ)": 0.28, "rev-vdW-DF2": 0.44, "RPBE": 0.48}], "agreement": {"margin": 0.03, "all methods but RPBE": {"on_each_member's_sign": {"agree": 2, "disagree": 0}, "on_each_pair's_order": {"agree": 0, "disagree": 0, "too_close_to_tell": 1}}, "all methods": {"on_each_member's_sign": {"agree": 2, "disagree": 0}, "on_each_pair's_order": {"agree": 0, "disagree": 0, "too_close_to_tell": 1}}, "HSE06-D3(BJ) against r²SCAN+rVV10": {"on_each_member's_sign": {"agree": 2, "disagree": 0}, "on_each_pair's_order": {"agree": 0, "disagree": 0, "too_close_to_tell": 1}, "mean_difference": -0.105, "mean_absolute_difference_as_percent_of_the_mean_size": 24.4, "mean_absolute_difference_in_changes_between_members_as_percent_of_their_mean_size": null}, "rev-vdW-DF2 against r²SCAN+rVV10": {"on_each_member's_sign": {"agree": 2, "disagree": 0}, "on_each_pair's_order": {"agree": 0, "disagree": 0, "too_close_to_tell": 1}, "mean_difference": 0.025, "mean_absolute_difference_as_percent_of_the_mean_size": 5.8, "mean_absolute_difference_in_changes_between_members_as_percent_of_their_mean_size": null}, "RPBE against r²SCAN+rVV10": {"on_each_member's_sign": {"agree": 2, "disagree": 0}, "on_each_pair's_order": {"agree": 0, "disagree": 0, "too_close_to_tell": 1}, "mean_difference": 0.05, "mean_absolute_difference_as_percent_of_the_mean_size": 11.6, "mean_absolute_difference_in_changes_between_members_as_percent_of_their_mean_size": null}}}, {"quantity": "the largest rise on the whole way from the reactants to the products, any desorption included, in eV", "methods_and_checks": ["Plane-wave PAW DFT on slabs in VASP 6.6.1, with no zero-point terms. A learned potential proposed the structures, r²SCAN+rVV10 converged them, and any other method is a single point on those. This sort of step missed our check against measurements. Against 2 measured activation energies of water's and methanol's sticking on Si(001), with zero-point terms added, r²SCAN+rVV10 was off by 0.45 eV on average (123% of their mean size), and too low in each. On the same structures the error was 0.27 eV (74%) in HSE06-D3(BJ), 0.33 eV (92%) in rev-vdW-DF2, 0.15 eV (40%) in RPBE. An apparent activation energy of sticking is only a rough measure of the saddle's energy from the gas. No precursor was checked. These checks, and any counts of repeated searches, are from calculations in our DFT code, another code. On our DFT code's structures for 81 cases, VASP's barriers and energies differed from that code's by a mean 0.016 eV in r²SCAN+rVV10 (1.4% of their mean size), by 0.009 eV or less in HSE06-D3(BJ) and RPBE (under 1%), and by 0.031 eV in rev-vdW-DF2 (3%). In the 38 quickest of 64 cases that were repeated whole, r²SCAN+rVV10's values differed by a median 0.013 eV (1%). But three of those searches ended with another path or site, and had values up to fourfold, or 1.5 eV, apart. RPBE has no dispersion term, so can put a state that dispersion binds, as it does a large adsorbed molecule, far too high. The methods' agreement is therefore also counted without it."], "members": [{"member": "Cl", "note": "Only a later part of the step has a saddle."}, {"member": "NEtMe", "note": "Its own record lists a doubt.", "r²SCAN+rVV10": 0.44, "HSE06-D3(BJ)": 0.37, "rev-vdW-DF2": 0.47, "RPBE": 0.48}, {"member": "NMe₂", "note": "Its own record lists a doubt. Its saddle is very loose, or another motion's.", "r²SCAN+rVV10": 0.42, "HSE06-D3(BJ)": 0.28, "rev-vdW-DF2": 0.44, "RPBE": 0.48}], "agreement": {"margin": 0.03, "all methods but RPBE": {"on_each_member's_sign": {"agree": 2, "disagree": 0}, "on_each_pair's_order": {"agree": 0, "disagree": 0, "too_close_to_tell": 1}}, "all methods": {"on_each_member's_sign": {"agree": 2, "disagree": 0}, "on_each_pair's_order": {"agree": 0, "disagree": 0, "too_close_to_tell": 1}}, "HSE06-D3(BJ) against r²SCAN+rVV10": {"on_each_member's_sign": {"agree": 2, "disagree": 0}, "on_each_pair's_order": {"agree": 0, "disagree": 0, "too_close_to_tell": 1}, "mean_difference": -0.105, "mean_absolute_difference_as_percent_of_the_mean_size": 24.4, "mean_absolute_difference_in_changes_between_members_as_percent_of_their_mean_size": null}, "rev-vdW-DF2 against r²SCAN+rVV10": {"on_each_member's_sign": {"agree": 2, "disagree": 0}, "on_each_pair's_order": {"agree": 0, "disagree": 0, "too_close_to_tell": 1}, "mean_difference": 0.025, "mean_absolute_difference_as_percent_of_the_mean_size": 5.8, "mean_absolute_difference_in_changes_between_members_as_percent_of_their_mean_size": null}, "RPBE against r²SCAN+rVV10": {"on_each_member's_sign": {"agree": 2, "disagree": 0}, "on_each_pair's_order": {"agree": 0, "disagree": 0, "too_close_to_tell": 1}, "mean_difference": 0.05, "mean_absolute_difference_as_percent_of_the_mean_size": 11.6, "mean_absolute_difference_in_changes_between_members_as_percent_of_their_mean_size": null}}}, {"quantity": "the saddle's energy from the gas, in eV", "methods_and_checks": ["Plane-wave PAW DFT on slabs in VASP 6.6.1, with no zero-point terms. A learned potential proposed the structures, r²SCAN+rVV10 converged them, and any other method is a single point on those. This sort of step missed our check against measurements. Against 2 measured activation energies of water's and methanol's sticking on Si(001), with zero-point terms added, r²SCAN+rVV10 was off by 0.45 eV on average (123% of their mean size), and too low in each. On the same structures the error was 0.27 eV (74%) in HSE06-D3(BJ), 0.33 eV (92%) in rev-vdW-DF2, 0.15 eV (40%) in RPBE. An apparent activation energy of sticking is only a rough measure of the saddle's energy from the gas. No precursor was checked. These checks, and any counts of repeated searches, are from calculations in our DFT code, another code. On our DFT code's structures for 81 cases, VASP's barriers and energies differed from that code's by a mean 0.016 eV in r²SCAN+rVV10 (1.4% of their mean size), by 0.009 eV or less in HSE06-D3(BJ) and RPBE (under 1%), and by 0.031 eV in rev-vdW-DF2 (3%). In the 38 quickest of 64 cases that were repeated whole, r²SCAN+rVV10's values differed by a median 0.013 eV (1%). But three of those searches ended with another path or site, and had values up to fourfold, or 1.5 eV, apart. RPBE has no dispersion term, so can put a state that dispersion binds, as it does a large adsorbed molecule, far too high. The methods' agreement is therefore also counted without it."], "members": [{"member": "Cl", "note": "Only a later part of the step has a saddle."}, {"member": "NEtMe", "note": "Its own record lists a doubt.", "r²SCAN+rVV10": -3.9, "HSE06-D3(BJ)": -4.13, "rev-vdW-DF2": -3.51, "RPBE": -0.74}, {"member": "NMe₂", "note": "Its own record lists a doubt. Its saddle is very loose, or another motion's.", "r²SCAN+rVV10": -4.07, "HSE06-D3(BJ)": -4.27, "rev-vdW-DF2": -3.64, "RPBE": -1.15}], "agreement": {"margin": 0.03, "all methods but RPBE": {"on_each_member's_sign": {"agree": 2, "disagree": 0}, "on_each_pair's_order": {"agree": 1, "disagree": 0}}, "all methods": {"on_each_member's_sign": {"agree": 2, "disagree": 0}, "on_each_pair's_order": {"agree": 1, "disagree": 0}}, "HSE06-D3(BJ) against r²SCAN+rVV10": {"on_each_member's_sign": {"agree": 2, "disagree": 0}, "on_each_pair's_order": {"agree": 1, "disagree": 0}, "mean_difference": -0.215, "mean_absolute_difference_as_percent_of_the_mean_size": 5.4, "mean_absolute_difference_in_changes_between_members_as_percent_of_their_mean_size": 17.6}, "rev-vdW-DF2 against r²SCAN+rVV10": {"on_each_member's_sign": {"agree": 2, "disagree": 0}, "on_each_pair's_order": {"agree": 1, "disagree": 0}, "mean_difference": 0.41, "mean_absolute_difference_as_percent_of_the_mean_size": 10.3, "mean_absolute_difference_in_changes_between_members_as_percent_of_their_mean_size": 23.5}, "RPBE against r²SCAN+rVV10": {"on_each_member's_sign": {"agree": 2, "disagree": 0}, "on_each_pair's_order": {"agree": 1, "disagree": 0}, "mean_difference": 3.04, "mean_absolute_difference_as_percent_of_the_mean_size": 76.3, "mean_absolute_difference_in_changes_between_members_as_percent_of_their_mean_size": 141.2}}}, {"quantity": "the adsorption energy, in eV", "methods_and_checks": ["Plane-wave PAW DFT on slabs in VASP 6.6.1, with no zero-point terms. A learned potential proposed the structures, r²SCAN+rVV10 converged them, and any other method is a single point on those. This sort of step missed our check against measurements. Against 2 measured activation energies of water's and methanol's sticking on Si(001), with zero-point terms added, r²SCAN+rVV10 was off by 0.45 eV on average (123% of their mean size), and too low in each. On the same structures the error was 0.27 eV (74%) in HSE06-D3(BJ), 0.33 eV (92%) in rev-vdW-DF2, 0.15 eV (40%) in RPBE. An apparent activation energy of sticking is only a rough measure of the saddle's energy from the gas. No precursor was checked. These checks, and any counts of repeated searches, are from calculations in our DFT code, another code. On our DFT code's structures for 81 cases, VASP's barriers and energies differed from that code's by a mean 0.016 eV in r²SCAN+rVV10 (1.4% of their mean size), by 0.009 eV or less in HSE06-D3(BJ) and RPBE (under 1%), and by 0.031 eV in rev-vdW-DF2 (3%). In the 38 quickest of 64 cases that were repeated whole, r²SCAN+rVV10's values differed by a median 0.013 eV (1%). But three of those searches ended with another path or site, and had values up to fourfold, or 1.5 eV, apart. RPBE has no dispersion term, so can put a state that dispersion binds, as it does a large adsorbed molecule, far too high. The methods' agreement is therefore also counted without it."], "members": [{"member": "Cl", "note": "Its own record lists a doubt. Its path starts with one bond already parted, for which no saddle was located.", "r²SCAN+rVV10": -1.76, "HSE06-D3(BJ)": -1.9, "rev-vdW-DF2": -1.57, "RPBE": -0.46}, {"member": "NEtMe", "note": "Its own record lists a doubt.", "r²SCAN+rVV10": -4.34, "HSE06-D3(BJ)": -4.5, "rev-vdW-DF2": -3.98, "RPBE": -1.22}, {"member": "NMe₂", "note": "Its own record lists a doubt.", "r²SCAN+rVV10": -4.49, "HSE06-D3(BJ)": -4.55, "rev-vdW-DF2": -4.08, "RPBE": -1.62}], "agreement": {"margin": 0.03, "all methods but RPBE": {"on_each_member's_sign": {"agree": 3, "disagree": 0}, "on_each_pair's_order": {"agree": 3, "disagree": 0}}, "all methods": {"on_each_member's_sign": {"agree": 3, "disagree": 0}, "on_each_pair's_order": {"agree": 3, "disagree": 0}}, "HSE06-D3(BJ) against r²SCAN+rVV10": {"on_each_member's_sign": {"agree": 3, "disagree": 0}, "on_each_pair's_order": {"agree": 3, "disagree": 0}, "mean_difference": -0.12, "mean_absolute_difference_as_percent_of_the_mean_size": 3.4, "mean_absolute_difference_in_changes_between_members_as_percent_of_their_mean_size": 3.7}, "rev-vdW-DF2 against r²SCAN+rVV10": {"on_each_member's_sign": {"agree": 3, "disagree": 0}, "on_each_pair's_order": {"agree": 3, "disagree": 0}, "mean_difference": 0.32, "mean_absolute_difference_as_percent_of_the_mean_size": 9.1, "mean_absolute_difference_in_changes_between_members_as_percent_of_their_mean_size": 8.1}, "RPBE against r²SCAN+rVV10": {"on_each_member's_sign": {"agree": 3, "disagree": 0}, "on_each_pair's_order": {"agree": 3, "disagree": 0}, "mean_difference": 2.43, "mean_absolute_difference_as_percent_of_the_mean_size": 68.8, "mean_absolute_difference_in_changes_between_members_as_percent_of_their_mean_size": 66.7}}}, {"quantity": "the reaction energy, in eV", "methods_and_checks": ["Plane-wave PAW DFT on slabs in VASP 6.6.1, with no zero-point terms. A learned potential proposed the structures, r²SCAN+rVV10 converged them, and any other method is a single point on those. This sort of step missed our check against measurements. Against 2 measured activation energies of water's and methanol's sticking on Si(001), with zero-point terms added, r²SCAN+rVV10 was off by 0.45 eV on average (123% of their mean size), and too low in each. On the same structures the error was 0.27 eV (74%) in HSE06-D3(BJ), 0.33 eV (92%) in rev-vdW-DF2, 0.15 eV (40%) in RPBE. An apparent activation energy of sticking is only a rough measure of the saddle's energy from the gas. No precursor was checked. These checks, and any counts of repeated searches, are from calculations in our DFT code, another code. On our DFT code's structures for 81 cases, VASP's barriers and energies differed from that code's by a mean 0.016 eV in r²SCAN+rVV10 (1.4% of their mean size), by 0.009 eV or less in HSE06-D3(BJ) and RPBE (under 1%), and by 0.031 eV in rev-vdW-DF2 (3%). In the 38 quickest of 64 cases that were repeated whole, r²SCAN+rVV10's values differed by a median 0.013 eV (1%). But three of those searches ended with another path or site, and had values up to fourfold, or 1.5 eV, apart. RPBE has no dispersion term, so can put a state that dispersion binds, as it does a large adsorbed molecule, far too high. The methods' agreement is therefore also counted without it."], "members": [{"member": "Cl", "note": "Its own record lists a doubt.", "r²SCAN+rVV10": -2.39, "HSE06-D3(BJ)": -2.56, "rev-vdW-DF2": -2.15, "RPBE": -1.0}, {"member": "NEtMe", "note": "Its own record lists a doubt.", "r²SCAN+rVV10": -5.31, "HSE06-D3(BJ)": -5.52, "rev-vdW-DF2": -4.82, "RPBE": -1.86}, {"member": "NMe₂", "note": "Its own record lists a doubt.", "r²SCAN+rVV10": -5.42, "HSE06-D3(BJ)": -5.59, "rev-vdW-DF2": -4.93, "RPBE": -2.36}], "agreement": {"margin": 0.03, "all methods but RPBE": {"on_each_member's_sign": {"agree": 3, "disagree": 0}, "on_each_pair's_order": {"agree": 3, "disagree": 0}}, "all methods": {"on_each_member's_sign": {"agree": 3, "disagree": 0}, "on_each_pair's_order": {"agree": 3, "disagree": 0}}, "HSE06-D3(BJ) against r²SCAN+rVV10": {"on_each_member's_sign": {"agree": 3, "disagree": 0}, "on_each_pair's_order": {"agree": 3, "disagree": 0}, "mean_difference": -0.183, "mean_absolute_difference_as_percent_of_the_mean_size": 4.2, "mean_absolute_difference_in_changes_between_members_as_percent_of_their_mean_size": 1.3}, "rev-vdW-DF2 against r²SCAN+rVV10": {"on_each_member's_sign": {"agree": 3, "disagree": 0}, "on_each_pair's_order": {"agree": 3, "disagree": 0}, "mean_difference": 0.407, "mean_absolute_difference_as_percent_of_the_mean_size": 9.3, "mean_absolute_difference_in_changes_between_members_as_percent_of_their_mean_size": 8.3}, "RPBE against r²SCAN+rVV10": {"on_each_member's_sign": {"agree": 3, "disagree": 0}, "on_each_pair's_order": {"agree": 3, "disagree": 0}, "mean_difference": 2.63, "mean_absolute_difference_as_percent_of_the_mean_size": 60.2, "mean_absolute_difference_in_changes_between_members_as_percent_of_their_mean_size": 68.0}}}]}